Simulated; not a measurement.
{"formula": "CaRuBO5", "space_group": "C2/c", "property": "Bader charges", "method": {"name": "r²SCAN, with Bader's analysis of the density", "program": "our DFT code", "known_error": "In our tests on over 100 crystals, our DFT code's and VASP's mean charges of an element differed by 0.01 e in the median, and by about 0.3 e at most, in perchlorates, where our DFT code's match a calculation with all the electrons."}, "notes": ["Sites are numbered by element in the order of the structure's list, and are given only where an element's atoms differ by 0.05 e or more.", "A Bader charge is not an oxidation state: in a salt it's usually smaller, and in an alloy it also counts how the atoms share the space.", "Our own script averages the atoms' charges, and gives any maximum of the density on a bond between two like atoms of a non-metal or metalloid to those atoms.", "The remaining notes are on the crystal's structure and ground state.", "r²SCAN can choose the wrong magnetic order, or give one to a crystal that really has none."], "caution": "The crystal's structure or ground state is in some doubt; see the notes after the results.", "values": {"mean_charges_e": {"Ca": 1.62, "Ru": 2.15, "B": 2.42, "O": -1.24}, "charges_of_unlike_sites_e": {"O1": -0.97, "O2": -1.33, "O3": -1.29}, "mean_basin_volumes_Å3": {"Ca": 11.3, "Ru": 9.7, "B": 1.3, "O": 12.1}}, "structure": {"cell": {"a": 6.307, "b": 8.358, "c": 6.933, "beta": 114.68}, "sites": [["Ca", "4e", 0, 0.3449, 0.25], ["Ru", "4a", 0, 0, 0], ["B", "4e", 0, 0.6895, 0.25], ["O", "4e", 0, 0.0773, 0.25], ["O", "8f", 0.1032, 0.2138, 0.6318], ["O", "8f", 0.1762, 0.4212, 0.9083]], "relaxed_in": "r²SCAN", "starting_structure": "a calculated one from the Alexandria database"}, "ground_state": {"method": "r²SCAN", "program": "our DFT code", "energy_above_hull_meV_per_atom": 70, "magnetic_order": "antiferromagnetic"}, "notes_on_the_results": {"notes": ["The remaining notes are on the crystal's structure and ground state.", "Without a U, the gap in r²SCAN of a compound with moments on an open d shell can be several times too narrow.", "The ground state leaves out spin–orbit coupling, which is strong on Ru, and can change or remove the moments, and with them the order and any gap."]}, "run_times": {"this_property": ["Our DFT code, r²SCAN single point with Bader charges (32 atoms, 144 k-points, spin-polarised): 42 s on 16 vCPUs (AMD EPYC)."]}}